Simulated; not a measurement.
{"formula": "Li4Y3UTe8", "space_group": "R-3m", "property": "effective masses", "method": {"name": "r²SCAN+rVV10 without spin–orbit coupling or phonons, as the bare bands' conductivity masses, averaged over each edge's carriers at 300 K", "program": "The DFT code and BoltzTraP2 26.3.1", "known_error": "We have no test on magnets or on bands as narrow as its holes', whose masses depend strongly on the functional, and whose real carriers often hop as small polarons."}, "notes": ["A carrier's mass is the harmonic mean over directions.", "The distance to the next band is the least at one k-point, among the states within 0.1 eV of the edge.", "The masses are averaged over magnetic domains.", "The moments are held in their order, which a real crystal may have lost at 300 K. Another order, even of nearly the same energy, can halve or double a heavy mass.", "The calculated cell is nearly 8 copies of a smaller one. That folds the bands, so the next band can be the same one, brought from another wavevector.", "In reality an actinide's 5f bands are much changed by spin–orbit coupling and by correlation, which are left out, so the figures for any edge that is made of them are only a rough guide.", "The remaining notes are on the crystal's structure and ground state.", "A partly filled 5f shell has several states in r²SCAN, and a calculation can end in one that is up to 0.1 eV per atom above the lowest, with another gap and another ranking of the magnetic orders.", "The ground state's moments on uranium are the spins alone, without the orbital moments that spin–orbit coupling brings. The real moments on uranium, and their order, may be quite different, or they may vanish.", "The ground state's band edges weren't searched for again with spin–orbit coupling, so its gap with that may be too wide. The ground state's two gaps alone don't show whether spin–orbit coupling has inverted the bands.", "With spin–orbit coupling a gap in r²SCAN+rVV10 is usually too narrow, unless the bands are inverted, so it needn't be nearer the real one than the gap without.", "r²SCAN+rVV10 can choose the wrong magnetic order, or give one to a crystal that really has none."], "caution": "Some of these results are doubtful; see the notes after them.", "structure": {"cell": {"a": 8.699, "c": 21.082}, "sites": [["Li", "3a", 0, 0, 0], ["Li", "9e", 0.5, 0, 0], ["Y", "9d", 0.5, 0, 0.5], ["U", "3b", 0, 0, 0.5], ["Te", "6c", 0, 0, 0.2515], ["Te", "18h", 0.1637, 0.8363, 0.0806]], "relaxed_in": "r²SCAN+rVV10", "starting_structure": "a calculated one from the Alexandria database"}, "values": {"electron_mass_mₑ": 0.43, "electron_masses_by_direction_mₑ": {"in the ab plane": 0.39, "along c": 0.53}, "electron_density_of_states_mass_mₑ": 0.89, "effective_density_of_conduction_states_at_300_K_per_cm3": 2.1e+19, "distance_to_the_next_conduction_band_of_its_spin_eV": 0.0, "hole_mass_mₑ": 26, "hole_masses_by_direction_mₑ": {"in the ab plane": 23, "along c": 34}, "hole_density_of_states_mass_mₑ": 12, "effective_density_of_valence_states_at_300_K_per_cm3": 1.1e+21, "distance_to_the_next_valence_band_of_its_spin_eV": 0.0}, "ground_state": {"method": "r²SCAN+rVV10", "program": "dft", "energy_above_hull_meV_per_atom": 9, "magnetic_order": "antiferromagnetic", "kind_of_order_is_decided_in_this_method": false}, "notes_on_the_results": {"notes": ["Spin–orbit coupling, which is left out, takes much of r²SCAN+rVV10's gap, so the real masses may be far from these, and even several times lighter.", "Two bands of one spin meet at the conduction bottom, to within 5 meV.", "The gap of these bands, 0.25 eV, is well under HSE06's, 1.10, so their edges may be other states than the real ones, or have other shapes.", "The remaining notes are on the crystal's structure and ground state.", "In r²SCAN+rVV10, a gap as narrow as this crystal's is often half the real one, or less."]}, "run_times": {"this_property": ["r²SCAN+rVV10 single point with band energies, with its SCF unconverged, 6 runs (32 atoms, 256 k-points, spin-polarised): from 61 min (bands at 263 k-points) to 86 min (bands at 251 k-points) on 16 vCPUs (Intel Xeon), summing to 7.1 h.", "r²SCAN+rVV10 single point with band energies, 6 runs (32 atoms, 256 k-points, spin-polarised): from 71 min (bands at 142 k-points) to 1.7 h (bands at 320 k-points) on 32 vCPUs (Intel Xeon), summing to 8.6 h.", "BoltzTraP2, band interpolation and Boltzmann transport (32 atoms, 14 bands, 649 irreducible k-points): 12 s on 4 vCPUs (AMD EPYC).", "Together these used 389 vCPU-hours."]}}